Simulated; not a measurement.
{"series": "Selective deposition: each precursor on Ru(0001), with a quarter layer of O in hcp hollows (2×2)", "what_changes": "the precursor", "about": "These values are gathered from the members' own records, and the series may have further members that aren't given here. A pair of members is compared in the methods that have both. The methods disagree on it if two put it in opposite orders, each by more than any stated margin, and it's otherwise too close to tell if one is within that margin. Signs are counted likewise. A percentage is null where the mean size is within the margin. Agreement between methods doesn't show that they're right.", "quantities": [{"quantity": "the whole molecule's adsorption energy, in eV", "methods_and_checks": ["Plane-wave PAW DFT on slabs in the DFT code. Learned potentials proposed the structures, r²SCAN+rVV10 converged them, and any other method is a single point on those. Energies have no zero-point terms. The fastest of the searched reactions is taken for each member, by transition-state theory at 250 °C and 10 Pa, so its sort can change along the series. No rate can exceed the gas's collisions with a site. A star marks what is bound to the surface, and an amorphous face is one small patch, whose sites may not be typical. A product can fall back until its by-product leaves, or until a further step uses it up, which is assumed to take a second. An H atom that splits off an arriving molecule on a metal is assumed not to return. This method's transition states missed our check against measurements: r²SCAN+rVV10 put 18 of 19, mostly of small molecules on silicon and metals, lower against the gas than experiments do, and was off by 0.38 eV on average (76% of their mean size, or 3.7 decades in a rate at 250 °C), and rev-vdW-DF2 by 0.30 eV (59%). A second check judged r²SCAN+rVV10's mean errors by pass marks that we fixed beforehand. Its measurements are mostly of small molecules, and its desorptions mostly of weakly bound ones, near 200 K. The 55 free-energy barriers to desorption from metals were 22% off, mostly too high, which passes, but is no better than guessing one value for all (rev-vdW-DF2 was 30% off, mostly too low, and misses). Without Au and Ag r²SCAN+rVV10's error is 32%, which would miss. The 31 on bare oxides and graphite were 18% off, which passes (rev-vdW-DF2 was 29% off, and misses). The 20 prefactors of desorption were 1.5 decades off, mostly too high, which only just passes, but is no better than guessing one value for all. The 16 free-energy barriers to a first reaction on metals were 26% off, mostly too low, which misses (rev-vdW-DF2 was 26% off, mostly too low, and misses). The 14 free-energy barriers to a layer's decomposition on metals were 51% off, mostly too high, which misses, and is no better than guessing one value for all (rev-vdW-DF2 was 50% off, and misses). The worst was four times too high, in a perfect layer that left its fragments no free site, and 3 more layers gave no value. The 10 chances that a precursor reacts at a collision were 4.2 decades off, too high in 8, which misses, and is no better than guessing one value for all (rev-vdW-DF2 was 4.0 decades off, too high in 8, and misses). About half of those references are our estimates from the dose that saturates a face, whereas the calculation is for its best site. The 12 chances that H₂ or CH₄ reacts at a collision with a metal were 1.6 decades off, too high in 12, which passes (rev-vdW-DF2 was 1.0 decades off, too high in 10, and passes). The 43 full layers' densities were 27% off, which misses. On metals the outcome was right for 42 of 43 molecules that react on heating, and 18 of 27 that leave whole, which misses. Another 5 of its slowest cases hadn't ended. No rate was checked for a precursor of Mo, Ru or Hf, on a native oxide, or for any precursor on a layer. These are calculated steps on ideal slabs, and no forecast of whether or where a film grows, even where the methods agree. A rule that we built on such steps called 22 of 50 published cases of selective deposition rightly (44%), where always saying “no selectivity” gets 25."], "members": [{"member": "Hf(MeCp)₂Me(OMe) [methoxo(methyl)bis(methylcyclopentadienyl)hafnium]", "note": "The bound molecule comes within 2.8 Å of its periodic image, so its energy includes that contact.", "r²SCAN+rVV10": -1.92, "rev-vdW-DF2": -1.31, "optB88-vdW": -1.52}, {"member": "Hf(NEtMe)₄ [tetrakis(ethylmethylamido)hafnium]", "note": "The bound molecule comes within 2.4 Å of its periodic image, so its energy includes that contact.", "r²SCAN+rVV10": -3.12, "rev-vdW-DF2": -2.51, "optB88-vdW": -2.84}, {"member": "Hf(NMe₂)₄ [tetrakis(dimethylamido)hafnium]", "note": "The bound molecule comes within 2.5 Å of its periodic image, so its energy includes that contact.", "r²SCAN+rVV10": -3.22, "rev-vdW-DF2": -2.64, "optB88-vdW": -2.86}, {"member": "Hf(OtBu)₄ [tetrakis(tert-butoxo)hafnium]", "note": "Its cell is the wider one. The face has rearranged under the bound molecule, in that 1 of its Ru–O bonds parted. The binding includes that, and no barrier to it was searched for.", "r²SCAN+rVV10": -2.3, "rev-vdW-DF2": -1.5, "optB88-vdW": -1.85}, {"member": "HfCp(NMe₂)₃ [(cyclopentadienyl)tris(dimethylamido)hafnium]", "note": "The bound molecule comes within 2.0 Å of its periodic image, so its energy includes that contact. The bound molecule has a bond far longer than in the gas (Hf–N, by 22%), so it's only loosely called whole.", "r²SCAN+rVV10": -2.56, "rev-vdW-DF2": -2.0, "optB88-vdW": -2.19}, {"member": "Mo(PhEt)₂ [bis(ethylbenzene)molybdenum]", "note": "The bound molecule is an ion, with a Bader charge of +0.5 e and no bond to the face. Its periodic images repel it, so a lone one would bind more strongly. The lowest pose, at -2.11 eV in r²SCAN+rVV10, has one of the molecule's own bonds open. It isn't taken as the bound molecule, as a reaction's path opens such a bond on its way. That can be easy, and a molecule that settles in that pose is held more firmly, and may face higher barriers, than is given.", "r²SCAN+rVV10": -2.02, "rev-vdW-DF2": -1.71, "optB88-vdW": -2.02}, {"member": "MoCl₅ [molybdenum pentachloride]", "r²SCAN+rVV10": -4.25, "rev-vdW-DF2": -3.58, "optB88-vdW": -3.58}, {"member": "MoF₆ [molybdenum hexafluoride]", "r²SCAN+rVV10": -1.43, "rev-vdW-DF2": -0.83, "optB88-vdW": -1.02}, {"member": "MoOCl₄ [tetrachlorooxomolybdenum]", "r²SCAN+rVV10": -3.51, "rev-vdW-DF2": -2.95, "optB88-vdW": -2.97}, {"member": "MoO₂Cl₂ [dichlorodioxomolybdenum]", "r²SCAN+rVV10": -2.5, "rev-vdW-DF2": -1.97, "optB88-vdW": -2.01}, {"member": "Ru(dmbd)(CO)₃ [tricarbonyl(2,3-dimethylbutadiene)ruthenium]", "r²SCAN+rVV10": -3.73, "rev-vdW-DF2": -3.09, "optB88-vdW": -2.82}, {"member": "Ru(tmm)(CO)₃ [tricarbonyl(trimethylenemethane)ruthenium]", "r²SCAN+rVV10": -3.38, "rev-vdW-DF2": -2.79, "optB88-vdW": -2.49}, {"member": "RuCp₂ [bis(cyclopentadienyl)ruthenium]", "r²SCAN+rVV10": -1.11, "rev-vdW-DF2": -0.87, "optB88-vdW": -0.97}, {"member": "RuO₄ [ruthenium tetroxide]", "note": "The search for poses also met a reacted state (RuO₄ → RuO₂* + O* + O*) at about -4.7 eV in r²SCAN+rVV10, below the bound molecule and every product on the surface that is given. No path to it is given, so the molecule may be held more firmly than these values and rates suggest.", "r²SCAN+rVV10": -3.78, "rev-vdW-DF2": -3.11, "optB88-vdW": -3.16}]}, {"quantity": "the energy of the fastest reaction's top, from the reactants, in eV"}, {"quantity": "the fastest reaction's barrier from the bound molecule, in eV"}, {"quantity": "the fastest reaction's effective free-energy barrier G at 250 °C and 10 Pa, in eV, such that its rate for a site is (kT/h) exp(−G/kT)"}]}